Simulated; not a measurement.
{"formula": "ZnBeSe2", "space_group": "I-42d", "property": "point defect", "of": {"defect": "Se vacancy"}, "method": {"name": "DD-RSH-CAM supercell at one k-point, with the atoms held where r²SCAN left them after a search in PBEsol, and corrected for its size", "program": "VASP 6.6.1, with our DFT code for the band gap and the permittivities, and pydefect 0.10.1 for the correction", "known_error": "Seven anion vacancies' levels were 0.2 eV from measured ones on average."}, "notes": ["Charges from +2 to −4 were calculated, in a supercell of 48 atoms whose images lie 10.1 Å apart. There, at one mean-value k-point, away from Γ, VASP relaxed 20 defect structures with PBEsol, and then, with r²SCAN, the best at each charge that the defect held. A relaxation stops, often at its first step in the second functional, once it is predicted to gain under 4 meV more in the first or 8 meV in the second, and that gain is counted. One that runs out of steps may have up to 50 meV left. The size correction (after Kumagai and Oba) uses a static permittivity of 8.6 to 8.7 by axis.", "Only the nearest neighbours are listed, so longer bonds may be left out.", "The remaining notes are on the crystal's structure and ground state.", "The gap in r²SCAN is typically 20 to 30% too narrow, by our tests."], "caution": "Some of these results are doubtful; see the notes after them.", "structure": {"cell": {"a": 5.434, "c": 10.711}, "sites": [["Zn", "4a", 0, 0, 0], ["Be", "4b", 0, 0, 0.5], ["Se", "8d", 0.2815, 0.25, 0.125]], "relaxed_in": "r²SCAN", "starting_structure": "a calculated one, made by putting other elements into a structure from the Materials Project or the Crystallography Open Database and relaxing it with the learned potential PET-OMat"}, "values": {"host_band_gap_eV": 4.04, "stable_charges": [2, 0, -2], "further_charges_may_be_stable": true, "transition_levels": [{"charges": "+2/0", "above_valence_band_eV": 1.75, "below_conduction_band_eV": 2.29}, {"charges": "0/-2", "above_valence_band_eV": 3.5, "below_conduction_band_eV": 0.54}]}, "ground_state": {"method": "r²SCAN", "program": "our DFT code", "energy_above_hull_meV_per_atom": 10, "magnetic_order": "none"}, "notes_on_the_results": {"notes": ["VASP then ran DD-RSH-CAM on six of the defect's structures and on the perfect cell, with the atoms held. Those are the states that were stable in r²SCAN or might become so, and the hybrid hasn't tested any other charge. The valence-band top is the perfect cell's highest level, moved by r²SCAN's step from its k-point to the true top, and the gap of 4.0 eV is DD-RSH-CAM's by our DFT code. DD-RSH-CAM's share of exact exchange falls from 100% at short range to 17% at long range, which is the inverse of the crystal's electronic permittivity, and is half way between at 0.4 Å.", "As the Fermi level rises through the gap, the defect's charge goes from +2 to 0, then −2. (+2/0) lies 1.75 eV above the valence-band top and 2.29 eV below the conduction-band bottom. It takes more than one electron at once (negative U), and there the charge +1 lies 0.28 eV higher. (0/−2) lies 3.50 eV above the valence-band top and 0.54 eV below the conduction-band bottom. It takes more than one electron at once, but there the charge −1 lies 0.08 eV higher, so near that a negative U isn't shown.", "Counting from the valence-band top, the study from r²SCAN's energies, in HSE06's gap of 3.6 eV, has (+2/0) at 1.31 eV; (0/−2) at 2.96 eV. That puts (+2/0) 2.30 eV and (0/−2) 0.65 eV below HSE06's conduction-band bottom.", "At a charge of +2, its 2 nearest Be (at first 2.25 Å away) move about 0.55 Å outwards, and its 2 nearest Zn (at first 2.45 Å away) move about 0.55 Å outwards. At a charge of 0, its 2 nearest Be (at first 2.25 Å away) move about 0.35 Å outwards, and its 2 nearest Zn (at first 2.45 Å away) move about 0.65 Å inwards. At a charge of −2, one Zn atom nearby moves 1.8 Å towards the site, and then has 1 Be at 2.25 Å and 1 Zn at 2.56 Å, while one other Zn atom moves 1.1 Å.", "The study in r²SCAN has these doubts, which the hybrid hasn't tested. With the Fermi level at the conduction-band bottom, Zn on Se's site and a distant vacancy of Zn together cost 0.9 eV less, so there this vacancy may turn into such a pair."]}, "run_times": {"this_property": ["Our DFT code, r²SCAN DFPT permittivity and Born charges with their ground state (8 atoms, 75 k-points, further k-points of its own for the field's response): 22 s on 4 vCPUs (AMD EPYC).", "Our DFT code, RPA@r²SCAN dielectric matrix at one q-point with its ground state (8 atoms, 4 k-points, 660 empty bands, 150 eV screening cutoff): 8 s on 16 vCPUs (AMD EPYC).", "Our DFT code, DD-RSH-CAM single point (8 atoms, 32 k-points): 19 s on 16 vCPUs (AMD EPYC).", "Our DFT code, DD-RSH-CAM's screened stand-in single point with band energies (8 atoms, 32 k-points, bands at 1 k-point): 32 s on 16 vCPUs (AMD EPYC).", "Our DFT code, r²SCAN single point (8 atoms, 75 k-points): 7 s on 4 vCPUs (AMD EPYC).", "Our DFT code, HSE06 single point with band energies (8 atoms, 32 k-points, bands at 1 k-point): 26 s on 16 vCPUs (AMD EPYC).", "Our DFT code, r²SCAN single point with band energies (8 atoms, 147 k-points, bands at 4 k-points): 8 s on 4 vCPUs (AMD EPYC).", "Our DFT code, r²SCAN DFPT Γ-point phonons, permittivity and Born charges with their ground state (8 atoms, 75 k-points, further k-points of its own for the field's response): 17 s on 16 vCPUs (AMD EPYC).", "pydefect, finite-size charge corrections, 27 runs: 2 to 3 s each on 4 vCPUs, summing to 65 s.", "Its runs, timed or not, include those on the perfect crystal, and the semilocal search for the defect's structures."]}}